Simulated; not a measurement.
{"formula": "La3CoIn", "space_group": "C2/m", "property": "plasma frequency and Fermi velocity", "method": {"name": "r²SCAN", "program": "The DFT code and BoltzTraP2 26.3.1", "known_error": "In our tests on 28 metals, its plasma frequencies missed the measured ones by 13% in the median and were mostly too high, most of all in the magnets Fe and FeSn, at 1.7 and 2.6 times the measured."}, "notes": ["BoltzTraP2 interpolated the bands from 1440 irreducible k-points. The sums over the Fermi surface are at 300 K, without spin–orbit coupling. The plasma frequency is Drude's, unscreened. All electrons are taken to have one mean free path λ, which isn't calculated. Correlations that make electrons heavier are left out.", "The remaining notes are on the crystal's structure and ground state.", "r²SCAN puts the magnetic metals Cr, Fe and Co too low in energy beside many of their compounds, so one that has been made can seem unstable, most of all where that element is among its competing phases."], "caution": "The crystal's structure or ground state is in some doubt; see the notes after the results.", "structure": {"cell": {"a": 12.322, "b": 5.672, "c": 9.468, "beta": 114.45}, "sites": [["La", "4i", 0.0878, 0, 0.2244], ["La", "4i", 0.1635, 0, 0.656], ["La", "4i", 0.3675, 0, 0.0929], ["Co", "4i", 0.126, 0, 0.9343], ["In", "4i", 0.3991, 0, 0.5445]], "relaxed_in": "r²SCAN", "starting_structure": "a calculated one from the Alexandria database"}, "values": {"plasma_frequency_eV": 2.48, "rms_fermi_velocity_1e5_m_per_s": 3.13, "resistivity_times_mean_free_path_1e-16_ohm_m2": 26.4, "lowest_plasma_frequency_eV": 2.27, "highest_plasma_frequency_eV": 2.83, "resistivity_times_mean_free_path_along_best_axis_1e-16_ohm_m2": 20.9, "resistivity_times_mean_free_path_along_worst_axis_1e-16_ohm_m2": 30.8}, "ground_state": {"method": "r²SCAN", "program": "dft", "energy_above_hull_meV_per_atom": 93, "magnetic_order": "none"}, "notes_on_the_results": {"notes": ["The plasma frequency is 2.83 eV along b, 2.31 at 8° from c and 2.27 at 8° from the normal to the bc plane, with a root mean square of 2.48. On their own k-mesh, these sums have 0.73 states per eV and atom at the Fermi level.", "The resistivity times λ is 20.9 × 10⁻¹⁶ Ω m² along b, 30.0 at 11° from [101] and 30.8 at 5° from [10−1], with a harmonic mean of 26.4.", "The remaining notes are on the crystal's structure and ground state.", "Another structure of this formula, one built by analogy with a form of La₃CoTl, in space group P6_3/mmc, lies 92 meV per atom below the crystal."]}, "run_times": {"this_property": ["r²SCAN single point with band energies, 7 runs (10 atoms, 192 k-points): from 22 s (bands at 69 k-points) to 2.7 min (bands at 1,440 k-points) on 16 vCPUs (Intel Xeon), summing to 7.5 min.", "BoltzTraP2, band interpolation and Boltzmann transport, 4 runs (10 atoms, 6 bands): from 2 s (69 irreducible k-points) to 8 s (1,440 irreducible k-points) on 4 vCPUs (AMD EPYC), summing to 16 s.", "Together these used 2.0 vCPU-hours."]}}